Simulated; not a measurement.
{"formula": "CaNbO2N", "space_group": "Pmc2_1", "property": "piezoelectric response", "method": {"name": "r²SCAN, from the Berry phases and stresses of strained cells, the Born charges and the vibrations at Γ, at 0 K", "program": "dft", "known_error": "In our tests of r²SCAN on three crystals like wurtzite, d₃₃ was 2 to 20% from the measured one, and a soft crystal's coefficients, or those whose electrons' and atoms' parts largely cancel, can be much further off."}, "notes": ["The coefficients are the independent ones of one domain, in Voigt's notation, with x along a and y in the plane of a and b. e is for a held strain, and d for a free crystal. Both change sign in the inverted crystal.", "The remaining notes are on the crystal's structure and ground state.", "The gap in r²SCAN is typically 20 to 30% too narrow, by our tests."], "values": {"largest_longitudinal_e_C_per_m2": 4.25, "largest_longitudinal_d_pC_per_N": 25.5, "largest_shear_d_pC_per_N": 47.7, "size_of_hydrostatic_d_pC_per_N": 19.5, "largest_longitudinal_g_mV_m_per_N": 57.3, "largest_thickness_coupling_k2_percent": 20.1, "largest_shear_thickness_coupling_k2_percent": 26.8, "largest_clamped_film_e31f_C_per_m2": 2.2, "largest_harvesting_figure_GPa": 12.5, "e_C_per_m2": {"e15": 1.82, "e24": 2.66, "e31": 0.73, "e32": 3.27, "e33": 3.39}, "d_pC_per_N": {"d15": 18.1, "d24": 47.7, "d31": -4.4, "d32": 10.4, "d33": 13.5}, "elastic_constants_GPa": {"C11": 331, "C12": 94.7, "C13": 88.6, "C22": 262, "C23": 71.3, "C33": 226, "C44": 55.7, "C55": 101, "C66": 95.2}}, "structure": {"cell": {"a": 7.794, "b": 5.575, "c": 5.719}, "sites": [["Ca", "2a", 0, 0.2376, 0], ["Ca", "2b", 0.5, 0.2525, 0.0872], ["Nb", "4c", 0.2547, 0.2632, 0.5567], ["O", "2a", 0, 0.3345, 0.5433], ["O", "2b", 0.5, 0.1537, 0.4954], ["O", "4c", 0.2035, 0.039, 0.222], ["N", "4c", 0.2965, 0.4602, 0.8126]], "relaxed_in": "r²SCAN", "starting_structure": "a calculated one from the Open Quantum Materials Database"}, "ground_state": {"method": "r²SCAN", "program": "dft", "energy_above_hull_meV_per_atom": 2, "magnetic_order": "none"}, "notes_on_the_results": {"notes": ["The longitudinal e is largest in size along (x, y, z) = (0.00, 0.67, 0.74), at +4.25 C/m². Of that, −0.13 comes from the electrons with the atoms held, and +4.38 from the atoms' shifts.", "A plate's most nearly longitudinal thickness vibration has a coupling k² of up to 20.1%, with the plate's normal along (x, y, z) = (0.00, 0.64, 0.77). Along it, the static permittivity with the cell held is 38.4, and the stiffness against stretching is 211 GPa. A shear thickness vibration's k² is up to 26.8%, with the normal along b. Its motion is along (x, y, z) = (0.00, 0.00, 1.00), with an e of 2.66 C/m² in size and a stiffness at zero field of 55.7 GPa. The static permittivity along that normal is 39.1.", "In a film that its substrate holds in the plane, the transverse coefficient e₃₁,f, which is the charge on its faces for a stretch in the plane, is up to 2.20 C/m² in size, with the film's normal along c. With that normal, e₃₁,f is +2.20 C/m² for a stretch along (x, y, z) = (0.00, 1.00, 0.00), against −0.61 for one across that. Of the +2.20, −0.02 comes from the electrons with the atoms held, and +2.22 from the atoms' shifts, to which the vibration at 103 cm⁻¹ (65% Ca, 17% O and 15% Nb, by kinetic energy) gives +1.22. The harvesting figure e₃₁,f²/ε is up to 12.5 GPa, with the normal along c, where the film's relative permittivity is 43.7.", "In size, the largest longitudinal d is 25.5 pC/N, along (x, y, z) = (0.00, 0.75, 0.66). The largest voltage coefficient g of a plate with electrodes on its faces, which is d over the free crystal's permittivity, both along its normal, is 57.3 mV m/N, along (x, y, z) = (0.00, 0.73, 0.69). The largest shear coefficient of any cut is 47.7 pC/N in size, with the field along b, and the shear in a plane that contains the field. The hydrostatic coefficient, which is the polarisation that an equal pressure on all sides gives, is 19.5 pC/N in size. For a field along the polar axis, in whichever sense gives the larger result, the least of the three principal strain coefficients is −4.4 pC/N."]}, "run_times": {"this_property": ["r²SCAN DFPT Γ-point phonons, permittivity and Born charges with their ground state (20 atoms, 72 k-points, further k-points of its own for the field's response): 54 s on 16 vCPUs (AMD EPYC).", "r²SCAN single point with Berry-phase polarisation, 7 runs (20 atoms, 100 k-points): 23 to 51 s each on 4 vCPUs (Intel Xeon), summing to 4.4 min.", "Together these used 32 vCPU-minutes."]}}